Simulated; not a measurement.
{"formula": "NpSCl", "space_group": "Pmmn", "property": "magnetic ground state among collinear orders", "method": {"name": "r²SCAN+rVV10", "program": "dft", "known_error": "On compounds of Ce, Yb and the actinides in our tests, it told rightly whether a magnet has a net moment or is an antiferromagnet in 29 of 41, and gave moments to 30 of 43 that have no magnetic order."}, "notes": ["The moments are spins alone, and a site's is that within a sphere whose radius is about 0.4 of its atom's shortest bond.", "The values with spin–orbit coupling rest on a further run, with no atom moved and the spins started along c. All the others leave it out. A small change in an actinide's spin doesn't show that the coupling matters little.", "A partly filled 5f shell has several states in r²SCAN, and a calculation can end in one that is up to 0.1 eV per atom above the lowest, with another gap and another ranking of the magnetic orders.", "The moments on neptunium are the spins alone, without the orbital moment, which opposes the spin and is usually as large or larger. The real moments on neptunium, and their order, may be quite different, or they may vanish.", "The fillings of the 5f orbitals in these states weren't compared, so some of the difference between them may not be a coupling of the spins.", "r²SCAN puts the filled 5f levels of neptunium too high and the empty ones too low, so the real gap may be much wider than r²SCAN's.", "With spin–orbit coupling a gap in r²SCAN+rVV10 is usually too narrow, so it needn't be nearer the real one than the gap without."], "caution": "Some of these results are doubtful; see the notes after them.", "values": {"magnetic_order": "antiferromagnetic", "kind_of_order_is_decided_in_this_method": true, "net_moment_μB_per_formula_unit": 0.0, "site_moments_μB": {"Np": [3.69, -3.69]}, "with_spin_orbit": {"sizes_of_spin_moments_μB": {"Np": 3.55}}, "without_it_on_the_same_k_points": {"sizes_of_spin_moments_μB": {"Np": 3.69}}, "list_of_orders": [{"order": "the ground state's order (spins opposed in half of the Np–Np pairs at 4.47 Å, none at 4.74 Å, all at 4.76 Å and all at 6.74 Å)", "energy_meV_per_magnetic_atom": -176}, {"order": "spins opposed in half of the Np–Np pairs at 4.47 Å, none at 4.74 Å, all at 4.76 Å and none at 6.74 Å", "energy_meV_per_magnetic_atom": -175}, {"order": "spins opposed in half of the Np–Np pairs at 4.47 Å, all at 4.74 Å, none at 4.76 Å and none at 6.74 Å", "energy_meV_per_magnetic_atom": -173}, {"order": "spins opposed in half of the Np–Np pairs at 4.47 Å, all at 4.74 Å, none at 4.76 Å and all at 6.74 Å", "energy_meV_per_magnetic_atom": -169}, {"order": "parallel spins", "energy_meV_per_magnetic_atom": 0}, {"order": "spins opposed in all of the Np–Np pairs at 4.47 Å, none at 4.74 Å, none at 4.76 Å and all at 6.74 Å", "energy_meV_per_magnetic_atom": 2.8}]}, "structure": {"origin_choice": 2, "cell": {"a": 4.726, "b": 4.772, "c": 6.794}, "sites": [["Np", "2a", 0.25, 0.25, 0.2166], ["S", "2b", 0.25, 0.75, 0.0073], ["Cl", "2b", 0.25, 0.75, 0.5124]], "relaxed_in": "r²SCAN+rVV10", "starting_structure": "a calculated one from the Alexandria database"}, "ground_state": {"method": "r²SCAN+rVV10", "program": "dft", "energy_above_hull_meV_per_atom": 69}, "notes_on_the_results": {"notes": ["By their coarse meshes of k-points, the list's energies can be several meV off.", "The crystal's relaxation moved far from the starting structure.", "The crystal's strongest bonds, judged by their lengths, formed layers before its relaxation, and now form a three-dimensional network.", "Spins are opposed in half of the Np–Np pairs at 4.47 Å and in none at 4.73 Å. The spins form alternating (011) layers, 3.9 Å apart.", "This is the lowest state found from 15 collinear starts. The list's distances and energies, per Np, are from rougher runs with fewer k-points, on the structure relaxed from parallel spins. With the two compared states relaxed and with the full k-points, this state lies 182 meV per Np below parallel spins. The list leaves out further states, from −36 up.", "In its magnetic order, a distortion shifts atoms by up to 0.01 Å, which is averaged out in the structure that is given."]}}